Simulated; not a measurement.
{"formula": "Mg2PdCu", "space_group": "P4/mmm", "property": "electric field gradients and quadrupole couplings", "method": {"name": "r²SCAN", "program": "our DFT code", "known_error": "In our tests on 74 crystals, 83 quadrupole couplings of various elements lay typically 10% from the measured ones, and within 25% four times in five, though small ones can be far off."}, "notes": ["The gradients are for atoms at rest. Vzz is the tensor's principal value of largest size. A coupling is the size of eQVzz/h, for the isotope's tabulated quadrupole moment Q (Stone, IAEA, INDC(NDS)-0833, 2021).", "The gradient at Pd is what is left of large parts that cancel. In our repeats of gradients over 0.3 × 10²¹ V/m² that passed our other checks, our DFT code's and VASP's sizes differed by over a quarter at 3 of 36 sites of Pd and 12 of 55 of Pt."], "caution": "Some of these results are doubtful; see the notes after them.", "structure": {"cell": {"a": 4.438, "c": 3.15}, "sites": [["Mg", "2e", 0, 0.5, 0.5], ["Pd", "1a", 0, 0, 0], ["Cu", "1c", 0.5, 0.5, 0]], "relaxed_in": "r²SCAN", "starting_structure": "a calculated one from the Alexandria database"}, "values": {"sites": {"Mg": {"Vzz_1e21_V_per_m2": -0.55, "asymmetry": 0.65, "isotope": "25Mg", "quadrupole_coupling_size_MHz": 2.67, "highest_NQR_line_MHz": 0.748}, "Pd": {"Vzz_1e21_V_per_m2": -2.72, "asymmetry": 0.0, "isotope": "105Pd", "quadrupole_coupling_size_MHz": 43.5, "highest_NQR_line_MHz": 13.0}, "Cu": {"Vzz_1e21_V_per_m2": 0.99, "asymmetry": 0.0, "Vzz_axis": "along c", "isotope": "63Cu", "quadrupole_coupling_size_MHz": 5.28, "highest_NQR_line_MHz": 2.64}}}, "ground_state": {"method": "r²SCAN", "program": "our DFT code", "energy_above_hull_meV_per_atom": 36, "magnetic_order": "none"}, "notes_on_the_results": {"notes": ["At Cu, a coarser mesh of k-points changes the gradient by 6%.", "By Löwdin's projections, Cu's d orbitals hold 9.87 electrons, and dxy + dx²−y² − (dxz + dyz)/2 − dz² is 0.00, with z along the axis of Vzz. These counts move charge from anions to cations, so they compare only between sites with like neighbours, and to about 0.03 electron. A positive imbalance makes Vzz more positive, but uneven p orbitals, which aren't counted, often outweigh it.", "At Mg and Pd, a coarser mesh of k-points may change the gradient by up to a quarter, or by 0.04 × 10²¹ V/m² where it is small."]}, "run_times": {"this_property": ["Our DFT code, r²SCAN single point with electric field gradients (4 atoms, 16,200 k-points): 24 s on 16 vCPUs (Intel Xeon).", "Our DFT code, r²SCAN single point with electric field gradients (4 atoms, 6,084 k-points): 39 s on 4 vCPUs (Intel Xeon).", "Our DFT code, r²SCAN single point (4 atoms, 3,328 k-points): 31 s on 4 vCPUs (Intel Xeon).", "Together these used 11 vCPU-minutes."]}}